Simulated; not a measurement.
{"formula": "Sr2Ni2In3", "space_group": "C2/m", "property": "relaxed structure and formation energy", "method": {"name": "r²SCAN", "program": "dft", "known_error": "On alloys and other crystals with few anions or none in our tests, it missed measured formation enthalpies by 0.05 eV per atom and volumes by 1.5% on average. Its competing phases and elements may have used any of our builds. Put on one zero, their energies agreed within 0.13 meV per atom in nine of ten, but about one magnetic run in fifty ended in another state."}, "notes": ["A learned potential took the relaxation's first steps, and DFT finished it. No distortion of lower symmetry was looked for, except any that an order of spins or orbitals brings, so the crystal may be unstable against one.", "The hull is built from a list of measured and predicted phases of these elements, in the same method. Most of those were relaxed by a learned potential and then loosely by DFT, which in a few left the potential's cell as it was.", "In our tests the cohesive energies of 22 transition metals missed by 0.4 eV per atom on average, and a compound carries its elements' errors in proportion.", "The states at the Fermi level are averaged over about 0.1 eV.", "A label such as In1 counts that element's sites, in the structure's order.", "The formation energy is relative to fcc Sr (ferromagnetic in r²SCAN, unlike the real metal; the moments lower that metal by about 8 meV per Sr atom), ferromagnetic fcc Ni and tetragonal In.", "Our list of phases has no other structure of this formula, so none was compared."], "structure": {"cell": {"a": 11.22, "b": 4.34, "c": 7.831, "beta": 119.7}, "sites": [["Sr", "4i", 0.3611, 0, 0.2273], ["Ni", "4i", 0.3793, 0, 0.8034], ["In", "2a", 0, 0, 0], ["In", "4i", 0.1476, 0, 0.4449]], "relaxed_in": "r²SCAN", "before_relaxation": {"source": "a calculated one from the Alexandria database", "space_group": "C2/m", "cell": {"a": 11.26, "b": 4.346, "c": 7.908, "beta": 118.75}, "sites": [["Sr", "4i", 0.3601, 0, 0.2254], ["Ni", "4i", 0.3754, 0, 0.7995], ["In", "2a", 0, 0, 0], ["In", "4i", 0.1444, 0, 0.4435]]}}, "values": {"formation_energy_eV_per_atom": -0.331, "energy_above_hull_meV_per_atom": 96, "cohesive_energy_eV_per_atom": 3.2, "band_gap_eV": 0.0, "states_at_fermi_level_per_eV_per_atom": 0.47, "unenhanced_sommerfeld_coefficient_mJ_per_K2_per_mol_of_atoms": 1.1, "density_g_per_cm3": 6.39, "volume_Å3_per_atom": 23.66, "magnetic_order": "none", "dimensions_of_bonding": 3, "is_polar": false, "nearest_neighbours_Å": {"Ni–In": 2.62, "Sr–Ni": 3.04}, "neighbours": {"Sr": "4 Ni (1 at 3.04, 2 at 3.38 and 1 at 3.43 Å), 8 In at 3.40 to 3.61 Å and 3 Sr (1 at 3.84 and 2 at 3.85 Å)", "Ni": "5 In (2 at 2.62, 1 at 2.72 and 2 at 2.83 Å), 1 Ni at 2.92 Å and 4 Sr (1 at 3.04, 2 at 3.38 and 1 at 3.43 Å)", "In1": "4 Ni at 2.62 Å, 2 In at 3.03 Å and 6 Sr (2 at 3.53 and 4 at 3.61 Å) [icosahedron]", "In2": "3 Ni (1 at 2.72 and 2 at 2.83 Å), 3 In (2 at 2.96 and 1 at 3.03 Å) and 5 Sr (2 at 3.40, 2 at 3.54 and 1 at 3.56 Å)"}, "lowest_mixture_of_other_formulas": [{"formula": "SrIn2", "space_group": "P6_3/mmc", "share_of_atoms": 0.429, "formation_energy_eV_per_atom": -0.621, "structure_is_from": "the Materials Project"}, {"formula": "SrIn", "space_group": "Fdd2", "share_of_atoms": 0.286, "formation_energy_eV_per_atom": -0.564, "structure_is_from": "the Materials Project"}, {"formula": "Ni", "share_of_atoms": 0.286}], "energy_above_that_mixture_meV_per_atom": 96}, "notes_on_the_results": {"notes": ["No lower state came from starting with parallel or opposed spins."]}, "run_times": {"relaxation_and_ground_state": ["The learned potential PET-OMat, first guess at the structure, which DFT may not use (7 atoms): 10 s on 4 vCPUs (AMD EPYC).", "r²SCAN single point, 9 runs (7 atoms): from 10 s (192 k-points, light settings) to 24 s (192 k-points, spin-polarised, light settings) on 4 vCPUs (AMD EPYC), summing to 2.2 min.", "r²SCAN single point, 5 runs: from 8 s (14 atoms, 120 k-points, spin-polarised, light settings) to 12 s (14 atoms, 96 k-points, spin-polarised, light settings) on 16 vCPUs, summing to 52 s.", "r²SCAN relaxation, 2 runs (7 atoms, 5 steps): 8 s (240 k-points) and 17 s (576 k-points) on 16 vCPUs (AMD EPYC).", "r²SCAN single point with band energies (7 atoms, 288 k-points, bands at 378 k-points): 11 s on 16 vCPUs (AMD EPYC).", "Together these used 33 vCPU-minutes."]}}